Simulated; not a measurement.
{"material": "amorphous Si₀.₆Ba₀.₄O₁.₆ on GaN", "family": "amorphous insulators on GaN and silicon carbide", "design": {"channel": "GaN", "host": "Si", "guest": "Ba", "share": 0.4, "nitrogen": 0}, "what": "one periodic stack of amorphous Si₀.₆Ba₀.₄O₁.₆ and GaN(0001), with two interfaces", "formula": "Ba17Ga120H18N120O78Si26", "method": "Quenched from the melt with the learned potential PET-MAD, and partly relaxed in r²SCAN with the channel's inner planes held. The barriers use this stack's line-up, HSE06 edges for the channel, and dielectric-dependent PBE0 edges for the vibrating glass. The channel is two mirrored halves, whose backs are capped with hydrogen and face each other across a gap.", "check_against_measurements": {"summary": "Barriers for holes were compared with 18 photoemission values from three groups, mostly of simple oxides on GaN. A change of insulator within one group's values was 0.63 eV off, against 1.03 eV for predicting no change, but among the metal oxides alone it was hardly better than predicting no change. Barriers for electrons failed the same check (1.6 eV off, no better than no change), and oxynitrides, the interface's own dipole and the other properties are unchecked.", "properties": {"barrier for holes": {"bar": "missed, with an error in a change of 0.63 eV, where 0.5 was allowed and predicting no change gives 1.03", "least_change_taken_as_resolved": "0.65 eV"}}, "failed": {"barrier for electrons": "an error in a change of 1.63 eV, against a bar of 0.50 and 1.60 for predicting no change"}}, "known_limit": "Against 12 measured cases on GaN and SiC, ten of this method's conduction edges were within about 0.8 eV, as often high as low. MgO's was about 3 eV too low, and that of an oxide of Al and Ti 1.5 eV too high. So a change in the barrier for electrons between insulators was no better than predicting none.", "caveats": ["By our own rule, a cell is partly crystallised if its cations' strongest Bragg peak is over half a perfect crystal's. Glassy ones have 0.15 to 0.4 of it, and some lie between.", "The hybrid's gaps of these glasses can miss those of real films by about 2 eV either way. Silica's is 9.9 eV against a measured 8.9 (Afanas'ev and Stesmans, 2000), and MgO's barriers on GaN are 2.3 eV for holes and 0.1 for electrons, against a measured 1.2 and 2.8 (Supardan and colleagues, 2019)."], "against_photoemission": "This very pair wasn't compared. In the check's SiO₂ on GaN, the barrier for holes is within 0.1 eV of the median of 2 series of measurements (whose values span 1.2 eV). This design may miss by another amount.", "quench_ps": 13.8, "partly_crystallised": false, "strongest_bragg_peak_of_the_cations": 0.306, "barriers_ev": {"electrons": 2.469, "holes": 1.681}, "r2scan_gap_at_one_k_point_ev": 1.837, "largest_force_left_ev_angstrom": 0.06, "structure_from_learned_potential": {"lattice_angstrom": [[9.567, 5.524, 0.0], [-9.567, 5.524, 0.0], [0.0, 0.0, 49.418]], "sites_fractional": [["Ga", 0.0008, 0.5014, 0.5591], ["Ga", 0.1639, 0.8287, 0.572], ["Ga", 0.0, 0.0023, 0.5663], ["Ga", 0.1674, 0.3322, 0.567], ["Ga", 0.3408, 0.6728, 0.5691], ["Ga", 0.3298, 0.1605, 0.5724], ["Ga", 0.5015, 0.4983, 0.5685], ["Ga", 0.6649, 0.8334, 0.5654], ["Ga", 0.4959, 0.9975, 0.5682], ["Ga", 0.6637, 0.3334, 0.5682], ["Ga", 0.8339, 0.6692, 0.5672], ["Ga", 0.8288, 0.1648, 0.5672], ["N", 0.1712, 0.666, 0.5548], ["N", 0.328, 0.9944, 0.5562], ["N", 0.1688, 0.1675, 0.5547], ["N", 0.3348, 0.5014, 0.5566], ["N", 0.499, 0.8348, 0.5533], ["N", 0.4963, 0.3291, 0.5555], ["N", 0.6654, 0.6653, 0.5542], ["N", 0.8318, 0.0013, 0.5537], ["N", 0.6642, 0.1677, 0.5557], ["N", 0.8323, 0.5002, 0.5543], ["N", 0.0005, 0.8343, 0.5556], ["N", 0.9988, 0.3319, 0.554], ["Ga", 0.1705, 0.6702, 0.5148], ["Ga", 0.3322, 0.9997, 0.5166], ["Ga", 0.1683, 0.1665, 0.5155], ["Ga", 0.3342, 0.5009, 0.5159], ["Ga", 0.4997, 0.8339, 0.5147], ["Ga", 0.498, 0.3317, 0.5161], ["Ga", 0.666, 0.6661, 0.515], ["Ga", 0.8333, 0.9999, 0.5147], ["Ga", 0.6657, 0.1664, 0.5156], ["Ga", 0.8307, 0.4998, 0.5142], ["Ga", 0.001, 0.8336, 0.5158], ["Ga", 0.0, 0.331, 0.514], ["N", 0.0, 0.5, 0.5022], ["N", 0.1667, 0.8333, 0.5022], ["N", 0.0, 0.0, 0.5022], ["N", 0.1667, 0.3333, 0.5022], ["N", 0.3333, 0.6667, 0.5022], ["N", 0.3333, 0.1667, 0.5022], ["N", 0.5, 0.5, 0.5022], ["N", 0.6667, 0.8333, 0.5022], ["N", 0.5, 0.0, 0.5022], ["N", 0.6667, 0.3333, 0.5022], ["N", 0.8333, 0.6667, 0.5022], ["N", 0.8333, 0.1667, 0.5022], ["Ga", 0.0, 0.5, 0.4626], ["Ga", 0.1667, 0.8333, 0.4626], ["Ga", 0.0, 0.0, 0.4626], ["Ga", 0.1667, 0.3333, 0.4626], ["Ga", 0.3333, 0.6667, 0.4626], ["Ga", 0.3333, 0.1667, 0.4626], ["Ga", 0.5, 0.5, 0.4626], ["Ga", 0.6667, 0.8333, 0.4626], ["Ga", 0.5, 0.0, 0.4626], ["Ga", 0.6667, 0.3333, 0.4626], ["Ga", 0.8333, 0.6667, 0.4626], ["Ga", 0.8333, 0.1667, 0.4626], ["N", 0.1667, 0.6667, 0.4497], ["N", 0.3333, 1.0, 0.4497], ["N", 0.1667, 0.1667, 0.4497], ["N", 0.3333, 0.5, 0.4497], ["N", 0.5, 0.8333, 0.4497], ["N", 0.5, 0.3333, 0.4497], ["N", 0.6667, 0.6667, 0.4497], ["N", 0.8333, 1.0, 0.4497], ["N", 0.6667, 0.1667, 0.4497], ["N", 0.8333, 0.5, 0.4497], ["N", 0.0, 0.8333, 0.4497], ["N", 1.0, 0.3333, 0.4497], ["Ga", 0.1667, 0.6667, 0.4101], ["Ga", 0.3333, 1.0, 0.4101], ["Ga", 0.1667, 0.1667, 0.4101], ["Ga", 0.3333, 0.5, 0.4101], ["Ga", 0.5, 0.8333, 0.4101], ["Ga", 0.5, 0.3333, 0.4101], ["Ga", 0.6667, 0.6667, 0.4101], ["Ga", 0.8333, 1.0, 0.4101], ["Ga", 0.6667, 0.1667, 0.4101], ["Ga", 0.8333, 0.5, 0.4101], ["Ga", 0.0, 0.8333, 0.4101], ["Ga", 1.0, 0.3333, 0.4101], ["N", 0.0, 0.5, 0.3971], ["N", 0.1667, 0.8333, 0.3971], ["N", 0.0, 0.0, 0.3971], ["N", 0.1667, 0.3333, 0.3971], ["N", 0.3333, 0.6667, 0.3971], ["N", 0.3333, 0.1667, 0.3971], ["N", 0.5, 0.5, 0.3971], ["N", 0.6667, 0.8333, 0.3971], ["N", 0.5, 0.0, 0.3971], ["N", 0.6667, 0.3333, 0.3971], ["N", 0.8333, 0.6667, 0.3971], ["N", 0.8333, 0.1667, 0.3971], ["Ga", 0.0, 0.5, 0.3575], ["Ga", 0.1667, 0.8333, 0.3575], ["Ga", 0.0, 0.0, 0.3575], ["Ga", 0.1667, 0.3333, 0.3575], ["Ga", 0.3333, 0.6667, 0.3575], ["Ga", 0.3333, 0.1667, 0.3575], ["Ga", 0.5, 0.5, 0.3575], ["Ga", 0.6667, 0.8333, 0.3575], ["Ga", 0.5, 0.0, 0.3575], ["Ga", 0.6667, 0.3333, 0.3575], ["Ga", 0.8333, 0.6667, 0.3575], ["Ga", 0.8333, 0.1667, 0.3575], ["N", 0.1667, 0.6667, 0.3446], ["N", 0.3333, 1.0, 0.3446], ["N", 0.1667, 0.1667, 0.3446], ["N", 0.3333, 0.5, 0.3446], ["N", 0.5, 0.8333, 0.3446], ["N", 0.5, 0.3333, 0.3446], ["N", 0.6667, 0.6667, 0.3446], ["N", 0.8333, 1.0, 0.3446], ["N", 0.6667, 0.1667, 0.3446], ["N", 0.8333, 0.5, 0.3446], ["N", 0.0, 0.8333, 0.3446], ["N", 1.0, 0.3333, 0.3446], ["H", 0.3333, 1.0, 0.3239], ["H", 0.1667, 0.1667, 0.3239], ["H", 0.3333, 0.5, 0.3239], ["H", 0.5, 0.8333, 0.3239], ["H", 0.6667, 0.6667, 0.3239], ["H", 0.6667, 0.1667, 0.3239], ["H", 0.8333, 0.5, 0.3239], ["H", 0.0, 0.8333, 0.3239], ["H", 1.0, 0.3333, 0.3239], ["Ga", 0.9978, 0.5011, 0.001], ["Ga", 0.1657, 0.8356, 0.0024], ["Ga", 0.9983, 0.0, 0.0003], ["Ga", 0.1647, 0.3359, 0.003], ["Ga", 0.3358, 0.67, 0.0004], ["Ga", 0.3345, 0.167, 0.9998], ["Ga", 0.4964, 0.4982, 0.9994], ["Ga", 0.6693, 0.8404, 0.9945], ["Ga", 0.4978, 0.9987, 0.0002], ["Ga", 0.6687, 0.338, 0.9955], ["Ga", 0.8353, 0.6671, 0.9995], ["Ga", 0.8352, 0.1672, 0.0007], ["N", 0.1675, 0.6689, 0.0125], ["N", 0.3325, 0.0013, 0.0141], ["N", 0.1671, 0.1683, 0.0121], ["N", 0.3328, 0.5022, 0.014], ["N", 0.5025, 0.8346, 0.0124], ["N", 0.5001, 0.3337, 0.012], ["N", 0.6658, 0.6689, 0.01], ["N", 0.833, 0.9996, 0.0128], ["N", 0.666, 0.1684, 0.0111], ["N", 0.8319, 0.5009, 0.0129], ["N", 0.9995, 0.8348, 0.0141], ["N", 0.9994, 0.3359, 0.0147], ["Ga", 0.167, 0.6666, 0.0526], ["Ga", 0.3338, 0.0005, 0.053], ["Ga", 0.1669, 0.1663, 0.0524], ["Ga", 0.334, 0.5007, 0.053], ["Ga", 0.5015, 0.8338, 0.0518], ["Ga", 0.5009, 0.3336, 0.0517], ["Ga", 0.6667, 0.6679, 0.0509], ["Ga", 0.8324, 0.9991, 0.052], ["Ga", 0.6667, 0.1679, 0.0514], ["Ga", 0.8322, 0.4996, 0.0521], ["Ga", 0.9994, 0.8332, 0.053], ["Ga", 0.9995, 0.3335, 0.0534], ["N", 0.0, 0.5, 0.0655], ["N", 0.1667, 0.8333, 0.0655], ["N", 0.0, 0.0, 0.0655], ["N", 0.1667, 0.3333, 0.0655], ["N", 0.3333, 0.6667, 0.0655], ["N", 0.3333, 0.1667, 0.0655], ["N", 0.5, 0.5, 0.0655], ["N", 0.6667, 0.8333, 0.0655], ["N", 0.5, 0.0, 0.0655], ["N", 0.6667, 0.3333, 0.0655], ["N", 0.8333, 0.6667, 0.0655], ["N", 0.8333, 0.1667, 0.0655], ["Ga", 0.0, 0.5, 0.1051], ["Ga", 0.1667, 0.8333, 0.1051], ["Ga", 0.0, 0.0, 0.1051], ["Ga", 0.1667, 0.3333, 0.1051], ["Ga", 0.3333, 0.6667, 0.1051], ["Ga", 0.3333, 0.1667, 0.1051], ["Ga", 0.5, 0.5, 0.1051], ["Ga", 0.6667, 0.8333, 0.1051], ["Ga", 0.5, 0.0, 0.1051], ["Ga", 0.6667, 0.3333, 0.1051], ["Ga", 0.8333, 0.6667, 0.1051], ["Ga", 0.8333, 0.1667, 0.1051], ["N", 0.1667, 0.6667, 0.1181], ["N", 0.3333, 1.0, 0.1181], ["N", 0.1667, 0.1667, 0.1181], ["N", 0.3333, 0.5, 0.1181], ["N", 0.5, 0.8333, 0.1181], ["N", 0.5, 0.3333, 0.1181], ["N", 0.6667, 0.6667, 0.1181], ["N", 0.8333, 1.0, 0.1181], ["N", 0.6667, 0.1667, 0.1181], ["N", 0.8333, 0.5, 0.1181], ["N", 0.0, 0.8333, 0.1181], ["N", 1.0, 0.3333, 0.1181], ["Ga", 0.1667, 0.6667, 0.1577], ["Ga", 0.3333, 1.0, 0.1577], ["Ga", 0.1667, 0.1667, 0.1577], ["Ga", 0.3333, 0.5, 0.1577], ["Ga", 0.5, 0.8333, 0.1577], ["Ga", 0.5, 0.3333, 0.1577], ["Ga", 0.6667, 0.6667, 0.1577], ["Ga", 0.8333, 1.0, 0.1577], ["Ga", 0.6667, 0.1667, 0.1577], ["Ga", 0.8333, 0.5, 0.1577], ["Ga", 0.0, 0.8333, 0.1577], ["Ga", 1.0, 0.3333, 0.1577], ["N", 0.0, 0.5, 0.1706], ["N", 0.1667, 0.8333, 0.1706], ["N", 0.0, 0.0, 0.1706], ["N", 0.1667, 0.3333, 0.1706], ["N", 0.3333, 0.6667, 0.1706], ["N", 0.3333, 0.1667, 0.1706], ["N", 0.5, 0.5, 0.1706], ["N", 0.6667, 0.8333, 0.1706], ["N", 0.5, 0.0, 0.1706], ["N", 0.6667, 0.3333, 0.1706], ["N", 0.8333, 0.6667, 0.1706], ["N", 0.8333, 0.1667, 0.1706], ["Ga", 0.0, 0.5, 0.2102], ["Ga", 0.1667, 0.8333, 0.2102], ["Ga", 0.0, 0.0, 0.2102], ["Ga", 0.1667, 0.3333, 0.2102], ["Ga", 0.3333, 0.6667, 0.2102], ["Ga", 0.3333, 0.1667, 0.2102], ["Ga", 0.5, 0.5, 0.2102], ["Ga", 0.6667, 0.8333, 0.2102], ["Ga", 0.5, 0.0, 0.2102], ["Ga", 0.6667, 0.3333, 0.2102], ["Ga", 0.8333, 0.6667, 0.2102], ["Ga", 0.8333, 0.1667, 0.2102], ["N", 0.1667, 0.6667, 0.2232], ["N", 0.3333, 1.0, 0.2232], ["N", 0.1667, 0.1667, 0.2232], ["N", 0.3333, 0.5, 0.2232], ["N", 0.5, 0.8333, 0.2232], ["N", 0.5, 0.3333, 0.2232], ["N", 0.6667, 0.6667, 0.2232], ["N", 0.8333, 1.0, 0.2232], ["N", 0.6667, 0.1667, 0.2232], ["N", 0.8333, 0.5, 0.2232], ["N", 0.0, 0.8333, 0.2232], ["N", 1.0, 0.3333, 0.2232], ["H", 0.3333, 1.0, 0.2438], ["H", 0.1667, 0.1667, 0.2438], ["H", 0.3333, 0.5, 0.2438], ["H", 0.5, 0.8333, 0.2438], ["H", 0.6667, 0.6667, 0.2438], ["H", 0.6667, 0.1667, 0.2438], ["H", 0.8333, 0.5, 0.2438], ["H", 0.0, 0.8333, 0.2438], ["H", 1.0, 0.3333, 0.2438], ["Ba", 0.2775, 0.7329, 0.751], ["Si", 0.1222, 0.4554, 0.7947], ["O", 0.897, 0.3134, 0.8638], ["O", 0.8351, 0.1798, 0.6833], ["O", 0.3721, 0.7039, 0.6063], ["O", 0.3346, 0.986, 0.9186], ["O", 0.4334, 0.4652, 0.9634], ["O", 0.3955, 0.7015, 0.7076], ["O", 0.3313, 0.134, 0.9625], ["O", 0.6801, 0.4617, 0.8142], ["O", 0.4414, 0.9653, 0.9642], ["Si", 0.3162, 0.4993, 0.9523], ["O", 0.3653, 0.3367, 0.7775], ["Si", 0.7171, 0.8485, 0.8397], ["O", 0.6463, 0.8349, 0.6021], ["O", 0.3375, 0.6468, 0.9628], ["Si", 0.5952, 0.0257, 0.8239], ["O", 0.9819, 0.0273, 0.6029], ["O", 0.9361, 0.723, 0.6654], ["O", 0.988, 0.3335, 0.9204], ["O", 0.5402, 0.5927, 0.7673], ["O", 0.6343, 0.1434, 0.8468], ["Ba", 0.966, 0.8412, 0.7201], ["O", 0.2213, 0.6981, 0.6683], ["O", 0.1907, 0.8241, 0.7904], ["Si", 0.6225, 0.5516, 0.8274], ["O", 0.7159, 0.0787, 0.8926], ["Ba", 0.4899, 0.3221, 0.9254], ["Si", 0.2748, 0.6113, 0.6859], ["O", 0.3058, 0.4944, 0.92], ["Si", 0.9541, 0.1394, 0.6787], ["Si", 0.5174, 0.8446, 0.6169], ["Si", 0.2933, 0.9685, 0.805], ["O", 0.4601, 0.4968, 0.8186], ["O", 0.8312, 0.7309, 0.7678], ["Si", 0.0459, 0.197, 0.7631], ["O", 0.2489, 0.9999, 0.834], ["O", 0.0544, 0.5148, 0.7737], ["Ba", 0.8915, 0.0505, 0.9214], ["Si", 0.0016, 0.346, 0.9519], ["O", 0.8978, 0.9785, 0.6862], ["O", 0.8916, 0.6944, 0.9636], ["O", 0.8985, 0.0594, 0.769], ["O", 0.3376, 0.3391, 0.8824], ["O", 0.0359, 0.5951, 0.867], ["O", 0.6919, 0.7676, 0.7294], ["Ba", 0.9409, 0.633, 0.804], ["O", 0.1076, 0.2455, 0.6918], ["O", 0.0852, 0.2938, 0.7895], ["O", 0.3887, 0.1637, 0.6784], ["O", 0.1293, 0.4935, 0.7048], ["Si", 0.7857, 0.9956, 0.7929], ["O", 0.6585, 0.6062, 0.9112], ["Ba", 0.6235, 0.9256, 0.7016], ["O", 0.8028, 0.6447, 0.6039], ["Si", 0.6928, 0.7376, 0.7615], ["Si", 0.6181, 0.6406, 0.8831], ["O", 0.767, 0.5338, 0.7009], ["O", 0.8569, 0.1842, 0.6047], ["O", 0.5923, 0.8858, 0.8364], ["Si", 0.4012, 0.1046, 0.7083], ["O", 0.998, 0.158, 0.6462], ["O", 0.0765, 0.4696, 0.8252], ["O", 0.3325, 0.0935, 0.7824], ["Si", 0.0073, 0.8424, 0.9509], ["O", 0.9982, 0.4805, 0.964], ["Si", 0.9911, 0.1703, 0.6139], ["O", 0.4597, 0.6211, 0.8803], ["O", 0.7058, 0.7183, 0.822], ["O", 0.1291, 0.7687, 0.6062], ["O", 0.5251, 0.4899, 0.6059], ["O", 0.0034, 0.9765, 0.9632], ["O", 0.862, 0.4441, 0.6601], ["O", 0.1466, 0.1339, 0.7549], ["O", 0.182, 0.4607, 0.8717], ["O", 0.6781, 0.522, 0.6493], ["Ba", 0.5148, 0.5164, 0.7101], ["O", 0.4002, 0.2133, 0.7332], ["Ba", 0.5109, 0.851, 0.9242], ["Si", 0.7345, 0.2106, 0.8756], ["O", 0.1332, 0.313, 0.6044], ["Ba", 0.8162, 0.3419, 0.7194], ["Ba", 0.4594, 0.252, 0.8483], ["O", 0.8919, 0.1956, 0.9651], ["Si", 0.3228, 0.9921, 0.9507], ["O", 0.5123, 0.9829, 0.6052], ["Ba", 0.8547, 0.5131, 0.9214], ["Si", 0.6718, 0.5032, 0.6161], ["Si", 0.4123, 0.4921, 0.7873], ["Ba", 0.8089, 0.8357, 0.6401], ["O", 0.6773, 0.8785, 0.959], ["O", 0.5585, 0.1227, 0.7093], ["O", 0.8452, 0.9746, 0.8222], ["Si", 0.0449, 0.4591, 0.8587], ["O", 0.7237, 0.8059, 0.8711], ["O", 0.3138, 0.5145, 0.6676], ["O", 0.1648, 0.8609, 0.9624], ["O", 0.6802, 0.3664, 0.6057], ["O", 0.2945, 0.5408, 0.7883], ["O", 0.4481, 0.9802, 0.8099], ["Si", 0.1453, 0.3614, 0.7159], ["Ba", 0.2184, 0.9114, 0.6502], ["Si", 0.314, 0.1932, 0.7612], ["O", 0.6677, 0.8515, 0.779], ["O", 0.2859, 0.4095, 0.7311], ["Ba", 0.655, 0.1861, 0.646], ["O", 0.3176, 0.1436, 0.6083], ["O", 0.5641, 0.8789, 0.6481], ["Si", 0.3144, 0.4682, 0.8873], ["O", 0.0135, 0.2705, 0.7374], ["O", 0.2698, 0.9493, 0.7142], ["O", 0.7133, 0.0885, 0.7996], ["O", 0.005, 0.8406, 0.9187], ["O", 0.6681, 0.2989, 0.8884], ["Ba", 0.1581, 0.8551, 0.8794], ["Si", 0.8227, 0.5592, 0.6699], ["Ba", 0.3241, 0.3127, 0.6444], ["O", 0.1613, 0.3683, 0.9635], ["O", 0.6236, 0.536, 0.8601], ["O", 0.6735, 0.3649, 0.9599], ["Ba", 0.0946, 0.5425, 0.6305]]}, "structure_after_r2scan": {"lattice_angstrom": [[9.567, 5.524, 0.0], [-9.567, 5.524, 0.0], [0.0, 0.0, 49.418]], "sites_fractional": [["Ga", 0.0009, 0.5019, 0.5594], ["Ga", 0.1641, 0.8292, 0.5717], ["Ga", 0.0003, 0.0031, 0.5667], ["Ga", 0.1675, 0.3327, 0.5671], ["Ga", 0.3407, 0.6727, 0.5693], ["Ga", 0.3306, 0.1619, 0.5729], ["Ga", 0.5023, 0.4991, 0.5684], ["Ga", 0.665, 0.8338, 0.5658], ["Ga", 0.4958, 0.9978, 0.5686], ["Ga", 0.6642, 0.3342, 0.5684], ["Ga", 0.8345, 0.6703, 0.5671], ["Ga", 0.8293, 0.1651, 0.5677], ["N", 0.1717, 0.6665, 0.5548], ["N", 0.329, 0.9962, 0.5564], ["N", 0.1692, 0.1681, 0.5549], ["N", 0.3351, 0.5017, 0.5566], ["N", 0.4992, 0.8353, 0.5535], ["N", 0.4972, 0.33, 0.5556], ["N", 0.6658, 0.6664, 0.5542], ["N", 0.8321, 0.0018, 0.554], ["N", 0.6647, 0.1682, 0.5561], ["N", 0.8323, 0.5009, 0.5543], ["N", 0.0009, 0.8355, 0.5555], ["N", 0.9986, 0.3321, 0.5541], ["Ga", 0.1706, 0.6702, 0.5149], ["Ga", 0.3325, 0.0001, 0.5168], ["Ga", 0.1684, 0.1666, 0.5157], ["Ga", 0.3343, 0.501, 0.516], ["Ga", 0.4997, 0.834, 0.5149], ["Ga", 0.4981, 0.3317, 0.5162], ["Ga", 0.666, 0.6664, 0.5151], ["Ga", 0.8332, 1.0, 0.5149], ["Ga", 0.6657, 0.1664, 0.5158], ["Ga", 0.8307, 0.4999, 0.5143], ["Ga", 0.001, 0.834, 0.5158], ["Ga", 0.9999, 0.331, 0.5143], ["N", 0.0, 0.5, 0.5022], ["N", 0.1667, 0.8333, 0.5022], ["N", 0.0, 0.0, 0.5022], ["N", 0.1667, 0.3333, 0.5022], ["N", 0.3333, 0.6667, 0.5022], ["N", 0.3333, 0.1667, 0.5022], ["N", 0.5, 0.5, 0.5022], ["N", 0.6667, 0.8333, 0.5022], ["N", 0.5, 0.0, 0.5022], ["N", 0.6667, 0.3333, 0.5022], ["N", 0.8333, 0.6667, 0.5022], ["N", 0.8333, 0.1667, 0.5022], ["Ga", 0.0, 0.5, 0.4626], ["Ga", 0.1667, 0.8333, 0.4626], ["Ga", 0.0, 0.0, 0.4626], ["Ga", 0.1667, 0.3333, 0.4626], ["Ga", 0.3333, 0.6667, 0.4626], ["Ga", 0.3333, 0.1667, 0.4626], ["Ga", 0.5, 0.5, 0.4626], ["Ga", 0.6667, 0.8333, 0.4626], ["Ga", 0.5, 0.0, 0.4626], ["Ga", 0.6667, 0.3333, 0.4626], ["Ga", 0.8333, 0.6667, 0.4626], ["Ga", 0.8333, 0.1667, 0.4626], ["N", 0.1667, 0.6667, 0.4497], ["N", 0.3333, 1.0, 0.4497], ["N", 0.1667, 0.1667, 0.4497], ["N", 0.3333, 0.5, 0.4497], ["N", 0.5, 0.8333, 0.4497], ["N", 0.5, 0.3333, 0.4497], ["N", 0.6667, 0.6667, 0.4497], ["N", 0.8333, 1.0, 0.4497], ["N", 0.6667, 0.1667, 0.4497], ["N", 0.8333, 0.5, 0.4497], ["N", 0.0, 0.8333, 0.4497], ["N", 1.0, 0.3333, 0.4497], ["Ga", 0.1667, 0.6667, 0.4101], ["Ga", 0.3333, 1.0, 0.4101], ["Ga", 0.1667, 0.1667, 0.4101], ["Ga", 0.3333, 0.5, 0.4101], ["Ga", 0.5, 0.8333, 0.4101], ["Ga", 0.5, 0.3333, 0.4101], ["Ga", 0.6667, 0.6667, 0.4101], ["Ga", 0.8333, 1.0, 0.4101], ["Ga", 0.6667, 0.1667, 0.4101], ["Ga", 0.8333, 0.5, 0.4101], ["Ga", 0.0, 0.8333, 0.4101], ["Ga", 1.0, 0.3333, 0.4101], ["N", 0.0, 0.5, 0.3971], ["N", 0.1667, 0.8333, 0.3971], ["N", 0.0, 0.0, 0.3971], ["N", 0.1667, 0.3333, 0.3971], ["N", 0.3333, 0.6667, 0.3971], ["N", 0.3333, 0.1667, 0.3971], ["N", 0.5, 0.5, 0.3971], ["N", 0.6667, 0.8333, 0.3971], ["N", 0.5, 0.0, 0.3971], ["N", 0.6667, 0.3333, 0.3971], ["N", 0.8333, 0.6667, 0.3971], ["N", 0.8333, 0.1667, 0.3971], ["Ga", 0.0, 0.5, 0.3575], ["Ga", 0.1667, 0.8333, 0.3575], ["Ga", 0.0, 0.0, 0.3575], ["Ga", 0.1667, 0.3333, 0.3575], ["Ga", 0.3333, 0.6667, 0.3575], ["Ga", 0.3333, 0.1667, 0.3575], ["Ga", 0.5, 0.5, 0.3575], ["Ga", 0.6667, 0.8333, 0.3575], ["Ga", 0.5, 0.0, 0.3575], ["Ga", 0.6667, 0.3333, 0.3575], ["Ga", 0.8333, 0.6667, 0.3575], ["Ga", 0.8333, 0.1667, 0.3575], ["N", 0.1667, 0.6667, 0.3446], ["N", 0.3333, 1.0, 0.3446], ["N", 0.1667, 0.1667, 0.3446], ["N", 0.3333, 0.5, 0.3446], ["N", 0.5, 0.8333, 0.3446], ["N", 0.5, 0.3333, 0.3446], ["N", 0.6667, 0.6667, 0.3446], ["N", 0.8333, 1.0, 0.3446], ["N", 0.6667, 0.1667, 0.3446], ["N", 0.8333, 0.5, 0.3446], ["N", 0.0, 0.8333, 0.3446], ["N", 1.0, 0.3333, 0.3446], ["H", 0.3333, 1.0, 0.3239], ["H", 0.1667, 0.1667, 0.3239], ["H", 0.3333, 0.5, 0.3239], ["H", 0.5, 0.8333, 0.3239], ["H", 0.6667, 0.6667, 0.3239], ["H", 0.6667, 0.1667, 0.3239], ["H", 0.8333, 0.5, 0.3239], ["H", 0.0, 0.8333, 0.3239], ["H", 1.0, 0.3333, 0.3239], ["Ga", 0.9983, 0.4997, 0.001], ["Ga", 0.1664, 0.8342, 0.0025], ["Ga", 0.9987, 0.9978, 0.0001], ["Ga", 0.1654, 0.3346, 0.0032], ["Ga", 0.3364, 0.6684, 0.0004], ["Ga", 0.3351, 0.1651, 0.9996], ["Ga", 0.4971, 0.4966, 0.9998], ["Ga", 0.6698, 0.839, 0.995], ["Ga", 0.4981, 0.997, 0.0003], ["Ga", 0.6699, 0.3361, 0.9959], ["Ga", 0.8359, 0.6655, 0.9995], ["Ga", 0.8359, 0.1657, 0.0008], ["N", 0.1682, 0.6676, 0.0125], ["N", 0.333, 0.9999, 0.0141], ["N", 0.1676, 0.1667, 0.012], ["N", 0.3333, 0.5008, 0.0141], ["N", 0.5027, 0.8331, 0.0125], ["N", 0.5006, 0.3319, 0.012], ["N", 0.6667, 0.6674, 0.0102], ["N", 0.8343, 0.9985, 0.0128], ["N", 0.6667, 0.1663, 0.0112], ["N", 0.8329, 0.4997, 0.013], ["N", 0.0003, 0.8333, 0.0141], ["N", 0.0004, 0.3349, 0.0147], ["Ga", 0.167, 0.6664, 0.0525], ["Ga", 0.3338, 0.0004, 0.053], ["Ga", 0.1669, 0.166, 0.0523], ["Ga", 0.334, 0.5006, 0.0531], ["Ga", 0.5015, 0.8336, 0.0519], ["Ga", 0.5009, 0.3333, 0.0517], ["Ga", 0.6669, 0.6678, 0.051], ["Ga", 0.8327, 0.999, 0.052], ["Ga", 0.6666, 0.1675, 0.0515], ["Ga", 0.8324, 0.4996, 0.0521], ["Ga", 0.9994, 0.8331, 0.053], ["Ga", 0.9995, 0.3335, 0.0534], ["N", 0.0, 0.5, 0.0655], ["N", 0.1667, 0.8333, 0.0655], ["N", 0.0, 0.0, 0.0655], ["N", 0.1667, 0.3333, 0.0655], ["N", 0.3333, 0.6667, 0.0655], ["N", 0.3333, 0.1667, 0.0655], ["N", 0.5, 0.5, 0.0655], ["N", 0.6667, 0.8333, 0.0655], ["N", 0.5, 0.0, 0.0655], ["N", 0.6667, 0.3333, 0.0655], ["N", 0.8333, 0.6667, 0.0655], ["N", 0.8333, 0.1667, 0.0655], ["Ga", 0.0, 0.5, 0.1051], ["Ga", 0.1667, 0.8333, 0.1051], ["Ga", 0.0, 0.0, 0.1051], ["Ga", 0.1667, 0.3333, 0.1051], ["Ga", 0.3333, 0.6667, 0.1051], ["Ga", 0.3333, 0.1667, 0.1051], ["Ga", 0.5, 0.5, 0.1051], ["Ga", 0.6667, 0.8333, 0.1051], ["Ga", 0.5, 0.0, 0.1051], ["Ga", 0.6667, 0.3333, 0.1051], ["Ga", 0.8333, 0.6667, 0.1051], ["Ga", 0.8333, 0.1667, 0.1051], ["N", 0.1667, 0.6667, 0.1181], ["N", 0.3333, 1.0, 0.1181], ["N", 0.1667, 0.1667, 0.1181], ["N", 0.3333, 0.5, 0.1181], ["N", 0.5, 0.8333, 0.1181], ["N", 0.5, 0.3333, 0.1181], ["N", 0.6667, 0.6667, 0.1181], ["N", 0.8333, 1.0, 0.1181], ["N", 0.6667, 0.1667, 0.1181], ["N", 0.8333, 0.5, 0.1181], ["N", 0.0, 0.8333, 0.1181], ["N", 1.0, 0.3333, 0.1181], ["Ga", 0.1667, 0.6667, 0.1577], ["Ga", 0.3333, 1.0, 0.1577], ["Ga", 0.1667, 0.1667, 0.1577], ["Ga", 0.3333, 0.5, 0.1577], ["Ga", 0.5, 0.8333, 0.1577], ["Ga", 0.5, 0.3333, 0.1577], ["Ga", 0.6667, 0.6667, 0.1577], ["Ga", 0.8333, 1.0, 0.1577], ["Ga", 0.6667, 0.1667, 0.1577], ["Ga", 0.8333, 0.5, 0.1577], ["Ga", 0.0, 0.8333, 0.1577], ["Ga", 1.0, 0.3333, 0.1577], ["N", 0.0, 0.5, 0.1706], ["N", 0.1667, 0.8333, 0.1706], ["N", 0.0, 0.0, 0.1706], ["N", 0.1667, 0.3333, 0.1706], ["N", 0.3333, 0.6667, 0.1706], ["N", 0.3333, 0.1667, 0.1706], ["N", 0.5, 0.5, 0.1706], ["N", 0.6667, 0.8333, 0.1706], ["N", 0.5, 0.0, 0.1706], ["N", 0.6667, 0.3333, 0.1706], ["N", 0.8333, 0.6667, 0.1706], ["N", 0.8333, 0.1667, 0.1706], ["Ga", 0.0, 0.5, 0.2102], ["Ga", 0.1667, 0.8333, 0.2102], ["Ga", 0.0, 0.0, 0.2102], ["Ga", 0.1667, 0.3333, 0.2102], ["Ga", 0.3333, 0.6667, 0.2102], ["Ga", 0.3333, 0.1667, 0.2102], ["Ga", 0.5, 0.5, 0.2102], ["Ga", 0.6667, 0.8333, 0.2102], ["Ga", 0.5, 0.0, 0.2102], ["Ga", 0.6667, 0.3333, 0.2102], ["Ga", 0.8333, 0.6667, 0.2102], ["Ga", 0.8333, 0.1667, 0.2102], ["N", 0.1667, 0.6667, 0.2232], ["N", 0.3333, 1.0, 0.2232], ["N", 0.1667, 0.1667, 0.2232], ["N", 0.3333, 0.5, 0.2232], ["N", 0.5, 0.8333, 0.2232], ["N", 0.5, 0.3333, 0.2232], ["N", 0.6667, 0.6667, 0.2232], ["N", 0.8333, 1.0, 0.2232], ["N", 0.6667, 0.1667, 0.2232], ["N", 0.8333, 0.5, 0.2232], ["N", 0.0, 0.8333, 0.2232], ["N", 1.0, 0.3333, 0.2232], ["H", 0.3333, 1.0, 0.2438], ["H", 0.1667, 0.1667, 0.2438], ["H", 0.3333, 0.5, 0.2438], ["H", 0.5, 0.8333, 0.2438], ["H", 0.6667, 0.6667, 0.2438], ["H", 0.6667, 0.1667, 0.2438], ["H", 0.8333, 0.5, 0.2438], ["H", 0.0, 0.8333, 0.2438], ["H", 1.0, 0.3333, 0.2438], ["Ba", 0.3274, 0.7116, 0.7619], ["Si", 0.1196, 0.4277, 0.797], ["O", 0.8955, 0.2934, 0.8658], ["O", 0.8369, 0.176, 0.6834], ["O", 0.371, 0.7013, 0.6066], ["O", 0.3324, 0.9779, 0.9184], ["O", 0.4344, 0.4613, 0.9637], ["O", 0.3696, 0.7221, 0.7121], ["O", 0.3318, 0.1294, 0.9624], ["O", 0.6938, 0.4431, 0.8167], ["O", 0.4413, 0.9614, 0.9643], ["Si", 0.3185, 0.496, 0.9522], ["O", 0.3653, 0.3092, 0.7798], ["Si", 0.7196, 0.8302, 0.8389], ["O", 0.6463, 0.8367, 0.6024], ["O", 0.3392, 0.643, 0.963], ["Si", 0.6002, 0.0103, 0.8236], ["O", 0.9846, 0.0292, 0.6034], ["O", 0.9425, 0.7234, 0.6636], ["O", 0.99, 0.3299, 0.9205], ["O", 0.5336, 0.5721, 0.7696], ["O", 0.635, 0.1235, 0.8472], ["Ba", 0.9699, 0.8333, 0.7183], ["O", 0.2162, 0.688, 0.6675], ["O", 0.1964, 0.7991, 0.7933], ["Si", 0.6345, 0.5329, 0.8292], ["O", 0.7098, 0.0619, 0.894], ["Ba", 0.4945, 0.3183, 0.9262], ["Si", 0.2706, 0.6157, 0.689], ["O", 0.3103, 0.4925, 0.92], ["Si", 0.9587, 0.1393, 0.6791], ["Si", 0.5154, 0.8433, 0.6172], ["Si", 0.2979, 0.9515, 0.8048], ["O", 0.4699, 0.4673, 0.8209], ["O", 0.8228, 0.7061, 0.766], ["Si", 0.0422, 0.1796, 0.7624], ["O", 0.26, 0.9922, 0.8336], ["O", 0.0707, 0.5, 0.7751], ["Ba", 0.8935, 0.045, 0.922], ["Si", 0.0039, 0.343, 0.952], ["O", 0.9032, 0.978, 0.6861], ["O", 0.8926, 0.6892, 0.9637], ["O", 0.8971, 0.0363, 0.7676], ["O", 0.3403, 0.3279, 0.8841], ["O", 0.0347, 0.5762, 0.8691], ["O", 0.6712, 0.7448, 0.7295], ["Ba", 0.9425, 0.6113, 0.8004], ["O", 0.1121, 0.247, 0.6925], ["O", 0.0745, 0.2654, 0.7904], ["O", 0.4257, 0.2269, 0.6785], ["O", 0.1217, 0.4861, 0.7055], ["Si", 0.7883, 0.9764, 0.7922], ["O", 0.6589, 0.6021, 0.9124], ["Ba", 0.6145, 0.9154, 0.7011], ["O", 0.8055, 0.6479, 0.6038], ["Si", 0.6848, 0.7152, 0.7609], ["Si", 0.6224, 0.6313, 0.8835], ["O", 0.7763, 0.5457, 0.7007], ["O", 0.8568, 0.1829, 0.6053], ["O", 0.5954, 0.8686, 0.8357], ["Si", 0.406, 0.124, 0.7042], ["O", 0.0055, 0.1645, 0.6466], ["O", 0.0661, 0.4428, 0.8266], ["O", 0.3237, 0.0607, 0.7795], ["Si", 0.0082, 0.8361, 0.9506], ["O", 0.0002, 0.4774, 0.964], ["Si", 0.993, 0.1721, 0.6143], ["O", 0.463, 0.6085, 0.8794], ["O", 0.7086, 0.6978, 0.8222], ["O", 0.1289, 0.7702, 0.6058], ["O", 0.5277, 0.4942, 0.6058], ["O", 0.0034, 0.9701, 0.9631], ["O", 0.8583, 0.4412, 0.6611], ["O", 0.1477, 0.1226, 0.7539], ["O", 0.1827, 0.4448, 0.8722], ["O", 0.6817, 0.5276, 0.649], ["Ba", 0.5064, 0.487, 0.7099], ["O", 0.4052, 0.2092, 0.7334], ["Ba", 0.5106, 0.8445, 0.9245], ["Si", 0.7316, 0.1929, 0.8764], ["O", 0.1334, 0.3159, 0.6045], ["Ba", 0.823, 0.3463, 0.7163], ["Ba", 0.4625, 0.2361, 0.8506], ["O", 0.8946, 0.1932, 0.9655], ["Si", 0.3226, 0.987, 0.9505], ["O", 0.5078, 0.9806, 0.6056], ["Ba", 0.8581, 0.5055, 0.9207], ["Si", 0.674, 0.5066, 0.616], ["Si", 0.4147, 0.4636, 0.7903], ["Ba", 0.8092, 0.8369, 0.6403], ["O", 0.6785, 0.8759, 0.9594], ["O", 0.5516, 0.1178, 0.7049], ["O", 0.8489, 0.9547, 0.8214], ["Si", 0.0417, 0.4398, 0.8601], ["O", 0.7286, 0.7939, 0.8707], ["O", 0.3389, 0.5298, 0.6753], ["O", 0.1655, 0.8567, 0.9625], ["O", 0.6825, 0.3695, 0.6059], ["O", 0.2935, 0.5049, 0.7948], ["O", 0.4553, 0.966, 0.8085], ["Si", 0.1446, 0.3598, 0.7173], ["Ba", 0.223, 0.9172, 0.6493], ["Si", 0.3124, 0.1737, 0.7608], ["O", 0.6655, 0.8312, 0.7795], ["O", 0.2816, 0.4137, 0.7345], ["Ba", 0.6489, 0.1855, 0.6473], ["O", 0.3217, 0.1506, 0.6089], ["O", 0.5596, 0.876, 0.6485], ["Si", 0.318, 0.4585, 0.8875], ["O", 0.0098, 0.2583, 0.7378], ["O", 0.2578, 0.9807, 0.7026], ["O", 0.7203, 0.0728, 0.7998], ["O", 0.0074, 0.8333, 0.9185], ["O", 0.665, 0.2823, 0.8885], ["Ba", 0.157, 0.8402, 0.8786], ["Si", 0.8247, 0.5627, 0.6694], ["Ba", 0.3276, 0.3309, 0.6438], ["O", 0.1634, 0.3659, 0.9636], ["O", 0.6353, 0.5245, 0.8621], ["O", 0.6771, 0.3581, 0.9601], ["Ba", 0.0852, 0.5454, 0.6301]]}, "definitions": "The barrier for holes is the channel's valence edge less the insulator's, and that for electrons is the insulator's conduction edge less the channel's. By our own rule, the glass's valence edge passes over one filled level for every 20 anions, which in oxides usually puts it 0.2 to 0.7 eV under the highest, and with nitrogen can put it further. Its conduction edge passes over up to as many empty levels that are spread over fewer than ten atoms.", "run_times": ["r²SCAN and HSE06 on the channel's crystal (4 atoms): 11 s on 16 vCPUs (Intel Xeon).", "melt, quench and vibrations of the glass with PET-MAD, 6 runs (104 atoms): 977 to 2,021 s each on 4 vCPUs (AMD EPYC, Intel Xeon).", "r²SCAN relaxation of the glass in the DFT code, 6 runs (104 atoms): 149 to 1,485 s each on 16 vCPUs (AMD EPYC, Intel Xeon).", "levels of the glass in the DFT code, once with HSE06 and twice with dielectric-dependent PBE0, 6 runs (104 atoms): 160 to 282 s each on 16 vCPUs (AMD EPYC).", "melt and quench of the insulator on the channel with PET-MAD, 10 runs (289 atoms): 1,149 to 2,038 s each on 16 vCPUs (AMD EPYC).", "r²SCAN relaxation of the stack in the DFT code, 10 runs (379 atoms): 399 to 602 s each on 16 vCPUs (AMD EPYC)."]}